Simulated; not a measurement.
{"formula": "RbIn3Cr2O8(OH)6", "space_group": "R-3m", "property": "Seebeck coefficient against doping and temperature", "of": {"carriers": "holes"}, "method": {"name": "Boltzmann equation at a constant relaxation time, on HSE06's bands with spin–orbit coupling, as our own script fitted them to its levels and r²SCAN's", "program": "The DFT code and BoltzTraP2 26.3.1", "known_error": "In our only tests with gaps over 1 eV in r²SCAN, on three oxides and TiCoSb, whose gaps reach 2.2 eV, it fell short of all 14 measured coefficients, typically by a third."}, "notes": ["BoltzTraP2 interpolated the bands from 32 k-points that symmetry leaves distinct, and misses further points near the edges by about 2 meV.", "Each mass is that of one parabolic band with as many holes and the same conductivity or Seebeck coefficient.", "While one sign of carrier conducts, the coefficient depends on how the relaxation time changes with energy, and not on its length. The second set of values has scattering in proportion to the density of states, which in doped crystals missed measurements by more, nearly always falling short, and sometimes had the wrong sign.", "The highest power factor is sought among the dopings of 10¹⁷ to 10²¹ per cm³ that give the coefficient the carriers' own sign, and leave the Fermi level within 0.5 eV of the gap.", "Doping only moves the Fermi level in the static crystal's bands, which is crude at 10²¹ per cm³. Phonon drag and polarons are left out, and whether the crystal can be so doped or so heated isn't calculated.", "The remaining notes are on the crystal's structure and ground state.", "In a chromate or an alkali metal's vanadate, the gap in r²SCAN can be too wide, as four were by 15 to 23% in our tests."], "caution": "Some of these results are doubtful; see the notes after them.", "structure": {"cell": {"a": 7.836, "c": 18.055}, "sites": [["Rb", "3a", 0, 0, 0], ["In", "9d", 0.5, 0, 0.5], ["Cr", "6c", 0, 0, 0.3142], ["O", "6c", 0, 0, 0.4041], ["O", "18h", 0.1137, 0.8863, 0.7181], ["O", "18h", 0.128, 0.872, 0.1349], ["H", "18h", 0.1385, 0.8615, 0.5512]], "relaxed_in": "r²SCAN", "starting_structure": "a calculated one from the Materials Cloud three-dimensional crystals database, as copied in the data set Massive Atomic Diversity"}, "values": {"net_doping_per_cm3": [1e+18, 1e+19, 1e+20, 1e+21], "seebeck_coefficient_microvolt_per_K": {"300 K": [573, 375, 182, 20], "600 K": [641, 442, 246, 73], "900 K": [699, 501, 304, 125]}, "seebeck_coefficient_with_scattering_by_density_of_states_microvolt_per_K": {"300 K": [532, 336, 153, -30], "600 K": [604, 406, 209, 13], "900 K": [653, 455, 257, 62]}, "seebeck_coefficient_by_axis_microvolt_per_K": {"a": {"300 K": [574, 376, 182, 18], "600 K": [640, 442, 244, 68], "900 K": [696, 497, 300, 119]}, "c": {"300 K": [520, 322, 129, 200], "600 K": [699, 502, 324, 241], "900 K": [824, 627, 434, 261]}}, "conductivity_over_relaxation_time_1e18_per_ohm_m_s": {"300 K": [0.025, 0.25, 2.5, 15], "600 K": [0.02, 0.19, 1.9, 11], "900 K": [0.012, 0.12, 1.2, 8.1]}, "conductivity_over_relaxation_time_by_axis_1e18_per_ohm_m_s": {"a": {"300 K": [0.037, 0.37, 3.7, 22], "600 K": [0.029, 0.29, 2.8, 17], "900 K": [0.018, 0.18, 1.7, 12]}, "c": {"300 K": [0.0014, 0.013, 0.11, 0.58], "600 K": [0.00093, 0.0093, 0.088, 0.93], "900 K": [0.00093, 0.0093, 0.093, 0.96]}}, "fermi_level_below_the_valence_band_top_eV": {"300 K": [-0.11, -0.05, 0.02, 0.18], "600 K": [-0.28, -0.16, -0.03, 0.14], "900 K": [-0.48, -0.3, -0.12, 0.08]}, "conductivity_mass_in_electron_masses": {"300 K": [1.1, 1.1, 1.1, 1.9], "600 K": [1.4, 1.4, 1.5, 2.5], "900 K": [2.3, 2.3, 2.4, 3.5]}, "seebeck_mass_in_electron_masses": {"300 K": [1.9, 1.8, 1.8, 0.67], "600 K": [1.6, 1.6, 1.5, 1.3], "900 K": [1.6, 1.6, 1.6, 1.6]}, "highest_power_factor_over_relaxation_time_1e10_W_per_m_K2_s": {"300 K": 8.3, "600 K": 13, "900 K": 15}, "doping_at_that_power_factor_per_cm3": {"300 K": 1e+20, "600 K": 2e+20, "900 K": 4e+20}, "seebeck_coefficient_at_that_power_factor_microvolt_per_K": {"300 K": 166, "600 K": 185, "900 K": 188}, "gap_of_these_bands_eV": 4.09}, "ground_state": {"method": "r²SCAN", "program": "dft", "energy_above_hull_meV_per_atom": 1, "magnetic_order": "none"}, "notes_on_the_results": {"notes": ["The bands are r²SCAN's, corrected by a fit to HSE06's own levels at 34 k-points. Near the edges the fit misses a point that is left out of it by about 4 meV, on average.", "The bands have a gap of 4.09 eV, against a gap of 2.97 eV in r²SCAN with spin–orbit coupling.", "Within 0.3 eV of their top, the valence bands have maxima at Γ (one valley) and at the zone-boundary point k = (0, 0, 1.5) (one valley, 0.24 eV lower). Here k is in the reciprocal axes of the conventional cell. Valleys with a barrier of under 15 meV between them count as one.", "The values without an axis are for grains of all orientations side by side. It can conduct under 5% as well along c as it does at best, so the coefficient there is of little use."]}, "run_times": {"this_property": ["r²SCAN+SOC single point with band energies, 3 runs (26 atoms, 3×3×3 k-mesh): from 10 s (bands at 4 k-points) to 19 s (bands at 41 k-points) on 16 vCPUs (AMD EPYC), summing to 45 s.", "Gaussian-process model of a hybrid's correction to the bands, 3 runs: 1 s each on 4 vCPUs (AMD EPYC), summing to 3 s.", "HSE06+SOC single point with band energies, 3 runs (26 atoms, 16 k-points, light settings): from 93 s (bands at 9 k-points) to 1.9 min (bands at 12 k-points) on 32 vCPUs (AMD EPYC), summing to 5.2 min.", "BoltzTraP2, band interpolation and Boltzmann transport (26 atoms, 18 bands, 32 irreducible k-points): 4 s on 4 vCPUs (AMD EPYC).", "BoltzTraP2, band interpolation and search for valleys (26 atoms, 18 bands, 32 irreducible k-points): 1 s on 4 vCPUs (AMD EPYC).", "Together these used 3.0 vCPU-hours."]}}